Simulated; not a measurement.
{"formula": "Ti2O", "space_group": "P-3m1", "property": "lattice thermal conductivity", "of": {"temperature_K": 600}, "method": {"name": "the phonons' Boltzmann equation with three-phonon, four-phonon and isotope scattering but none by electrons, and wave-like tunnelling between branches, on forces from r²SCAN", "program": "The DFT code, phono3py 4.13 and FourPhonon 1.3, with our own scripts for the force constants", "known_error": "In our test on six metals, against the lattice's part in published calculations that have the electrons' scattering, three came within 15% and three were about 2 to 4 times too high, and four carbides and nitrides that we checked for their high values were 4 to 9 times too high."}, "notes": ["The conductivity is a mean over directions, for the perfect lattice as it is at 0 K, whether or not that survives to this temperature.", "The force constants were fitted to the forces in 96 randomly displaced supercells, without the long-range forces of Born charges, which need a gap.", "In r²SCAN the crystal has no gap, or one of under 0.1 eV. Heat that electrons carry, which is most of a good metal's, is left out, and so is their scattering of phonons. In our test, InAs, InSb and black phosphorus, whose calculated gaps are under 0.1 eV, came within 13% of their measured conductivities. Cu, TiC and θ-TaN came within 15% of the lattice's part in published calculations that have that scattering, but W was 4 times as high. Al was about 2 to 3.5 times as high as published even without it.", "The strongest bonds set the cubic forces' share, which says little of a loosely held atom.", "The carriers' medians are weighted by the heat that each mode carries, and that of the free path needn't be the product of the other two. These medians follow whichever modes still carry the heat, so more scattering can raise them.", "Branches are counted from the lowest at each wavevector.", "The phonons' mesh has 5,733 wavevectors, and a listed mode's share of the heat is that of all its equivalent wavevectors together. The modes nearest Γ also stand for the longer waves that the mesh misses, so their shares, and those of the lowest frequencies, depend on the mesh.", "Tunnelling between branches is in the conductivity, and is left out of the shares of the heat and of the medians. Tunnelling isn't calculated again for any figure in grains, with one isotope or without four-phonon scattering.", "The grains' walls are taken to scatter every phonon.", "The heat capacity and the diffusivity too are the vibrations' alone.", "The supercells' electrons are smeared by 0.2 eV, which weakens any anomaly that comes from the Fermi surface.", "Wavevectors q are in the reciprocal axes of the conventional cell.", "The remaining notes are on the crystal's structure and ground state.", "A real form can lie above another if it is made at high pressure or temperature. DFT can also misrank two forms, as r²SCAN puts rutile above anatase, and hcp Co above bcc."], "caution": "The crystal's structure or ground state is in some doubt; see the notes after the results.", "structure": {"cell": {"a": 2.952, "c": 4.813}, "sites": [["Ti", "2d", "1/3", "2/3", 0.2688], ["O", "1a", 0, 0, 0]], "relaxed_in": "r²SCAN", "starting_structure": "a calculated one from the Materials Project"}, "values": {"conductivity_W_per_m_K": 20, "conductivity_by_axis_W_per_m_K": {"a": 24, "b": 24, "c": 13}, "isotopically_pure_conductivity_W_per_m_K": 21, "conductivity_in_100_nm_grains_W_per_m_K": 16, "lattice_thermal_diffusivity_mm2_per_s": 6.1, "isochoric_heat_capacity_MJ_per_m3_K": 3.25, "heat_carriers": {"median_free_path_nm": 19, "median_speed_km_per_s": 4.0, "median_lifetime_ps": 4.5, "percent_of_heat_capacity_that_carries_half_the_heat": 5.0}, "frequency_below_which_heat_is_carried_cm-1": {"50%": 166, "90%": 303}, "percent_of_heat_by_frequency_cm-1": {"0 to 50": 6, "50 to 100": 15, "100 to 150": 21, "150 to 200": 20, "200 to 250": 13, "250 to 300": 13, "300 to 350": 9, "over 350": 1}, "percent_of_heat_by_branch": {"1": 28, "2": 21, "3": 21, "4": 9, "5": 12, "6": 9, "7 to 9": 1}, "modes_that_carry_the_most_heat": [{"branch": 3, "at": "q = (0, 0, 1/13)", "equivalent_wavevectors": 2, "frequency_cm-1": 45, "speed_km_per_s": 8.5, "lifetime_ps": 68, "percent_of_heat": 1.9}, {"branch": 3, "at": "q = (1/21, 0, 1/13)", "equivalent_wavevectors": 6, "frequency_cm-1": 64, "speed_km_per_s": 7.8, "lifetime_ps": 24, "percent_of_heat": 1.5}, {"branch": 3, "at": "q = (1/21, 0, 0)", "equivalent_wavevectors": 6, "frequency_cm-1": 53, "speed_km_per_s": 8.6, "lifetime_ps": 9.9, "percent_of_heat": 0.9}, {"branch": 1, "at": "q = (1/21, 0, 0)", "equivalent_wavevectors": 6, "frequency_cm-1": 29, "speed_km_per_s": 5.0, "lifetime_ps": 29, "percent_of_heat": 0.9}, {"branch": 2, "at": "q = (0, 1/21, 1/13)", "equivalent_wavevectors": 6, "frequency_cm-1": 39, "speed_km_per_s": 5.0, "lifetime_ps": 30, "percent_of_heat": 0.8}, {"branch": 3, "at": "q = (1/21, 1/21, 0)", "equivalent_wavevectors": 6, "frequency_cm-1": 89, "speed_km_per_s": 8.0, "lifetime_ps": 12, "percent_of_heat": 0.7}, {"branch": 3, "at": "q = (0, 1/21, 1/13)", "equivalent_wavevectors": 6, "frequency_cm-1": 73, "speed_km_per_s": 8.7, "lifetime_ps": 8.2, "percent_of_heat": 0.7}, {"branch": 3, "at": "q = (1/21, 1/21, 1/13)", "equivalent_wavevectors": 12, "frequency_cm-1": 100, "speed_km_per_s": 8.2, "lifetime_ps": 5.7, "percent_of_heat": 0.6}], "heat_capacity_weighted_anharmonic_linewidth_percent_of_frequency": 1.4, "cubic_forces_at_classical_thermal_displacements_percent_of_harmonic": 20, "four_phonon_percent_of_heat_carrying_phonons_scattering": 8, "tunnelling_percent_of_conductivity": 1}, "ground_state": {"method": "r²SCAN", "program": "dft", "energy_above_hull_meV_per_atom": 6, "magnetic_order": "none"}, "notes_on_the_results": {"notes": ["The conductivity would be 13% higher without four-phonon scattering, and 11% lower in the relaxation-time approximation.", "Our own correction for the longest sound waves, which phono3py's mesh samples poorly, gives 4% of the conductivity.", "A separate calculation of its harmonic spectrum, by frozen waves, found no imaginary mode at its own wavevectors.", "The remaining notes are on the crystal's structure and ground state.", "The crystal lies 6 meV per atom above another structure of this formula, one built by analogy with a form of Ti₆O₂N, in space group Pnnm."]}, "run_times": {"this_property": ["Drawing of randomly displaced supercells: 1 s on 4 vCPUs (AMD EPYC).", "r²SCAN single point, 98 runs: from 8 s (18 atoms, 100 k-points) to 82 s (30 atoms, 120 k-points) on 16 vCPUs, summing to 38 min.", "r²SCAN single point, 2 runs (18 atoms, 75 k-points): 43 to 45 s each on 4 vCPUs (Intel Xeon).", "phono3py and FourPhonon, phonon Boltzmann transport with three-phonon scattering and randomly sampled four-phonon processes, after a fit of force constants to given forces (3 atoms, 5,733 three-phonon q-points): 7.7 min on 16 vCPUs (AMD EPYC).", "Together these used 12 vCPU-hours."]}}